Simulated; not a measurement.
{"material": "TiIr on diamond(111)", "family": "contacts to diamond", "design": {"semiconductor": "diamond", "face": "(111)", "contact": "TiIr", "termination": null}, "name": "TiIr on diamond(111)", "semiconductor": "diamond", "semiconductor_face": "(111)", "contact": "TiIr", "contact_structure": "relaxed from COD 1523519", "contact_space_group": "P4/mmm", "spin": "none, so any magnetic order is left out", "terminating_element": null, "segregated_element": null, "method": "Periodic cells of alternating semiconductor and contact, each with two interfaces and its own orientation of the contact, which takes the strain. The learned potential PET-MAD chose each cell's endings and arrangement. Our DFT code then relaxed all but the semiconductor's middle in r²SCAN (PAW, 480 eV). A barrier joins r²SCAN's Fermi level to the bulk's HSE06 band edges through the electrostatic potential in that middle, with spin–orbit coupling in the valence edge. It and the interface energy are means of the cell's two interfaces. The interface energy is against the bulk semiconductor and the strained contact, whose strain energy is the learned potential's, at the chemical potentials given, which are in the middle of any range that is left free, and against the pure element for any added atoms. That with no reservoir has each cell at the potentials that favour it least, of those that the two crystals allow. A relaxation has settled once its forces are under 0.12 eV/Å and the next step promises under 0.03 eV, or once they are under 0.35 eV/Å and two steps have gained under 0.03 eV.", "check_against_measurements": {"summary": "This method failed its comparison with measurements on such contacts. Against published hole barriers of 38 contacts on bare or terminated diamond, it was 0.62 eV off (root mean square), and 0.31 eV too high on average. The difference between two contacts or terminations was 0.66 eV off, which ties with the 0.67 eV of predicting none. Compounds and interface energies are unchecked. That comparison came before terminated faces were made to keep their order, and a rerun of most of those cases was no better. The calculated gap is 5.30 eV, against a measured 5.47 (as quoted by Baumann and Nemanich, Journal of Applied Physics 83, 2072, 1998). So these values are this method's, and aren't known to be a real contact's.", "properties": {}}, "notes": ["every interface is clean and at 0 K; the search lets the outer 3 to 4 Å of each crystal mix, which for a reactive metal can take up most or all of the contact, as that may be only 11 Å thick", "the search is short and can miss the lowest arrangement, and the barriers have no image lowering or band bending", "the k-mesh is shifted to leave out the zone's centre, so states at a band's very edge aren't sampled; a negative barrier means that the Fermi level lies in the band, and its size is rough", "VASP supplied the band edges' small steps from the k-mesh to the true extrema, and the spin–orbit shift"], "electron_barrier_eV": 3.9, "hole_barrier_eV": 1.39, "hse06_band_gap_eV": 5.3, "interface_energy_J_per_m2": 2.44, "interface_energy_with_no_reservoir_J_per_m2": 3.23, "values_are": "means over the cells", "cells_without_a_result": 0, "barrier_standard_error_eV": 0.08, "barrier_standard_error_is": "from the 0.14 eV by which such a contact's cells usually scatter", "chemical_potentials_against_the_elements_eV": {"C": 0.0, "Ti": -0.94, "Ir": -0.94}, "cells": [{"contact_face": "(001)", "contact_strains_percent": [5.4, 1.4], "area_angstrom2": 27.4, "formula": "C90Ir12Ti15", "electron_barrier_eV": 3.93, "hole_barrier_eV": 1.37, "interface_energy_J_per_m2": 2.16, "k_mesh": [6, 4, 1], "largest_force_eV_per_angstrom": 0.348, "relaxation_settled": true, "thickest_mixed_layer_angstrom": 0.0, "contact_atoms": 27, "contact_atoms_over_3.6_angstrom_from_the_semiconductors": 21, "structure_from_the_learned_potential": {"lattice_angstrom": [[0.0, 4.361, 0.0], [-6.294, -2.18, 0.0], [0.444, 0.181, 33.887]], "species": ["Ir", "Ir", "Ir", "Ti", "Ti", "Ti", "C", "C", "C", "C", "C", "C", "C", "C", "C", "C", "C", "C", "C", "C", "C", "C", "C", "C", "C", "C", "C", "C", "C", "C", "C", "C", "C", "C", "C", "C", "C", "C", "C", "C", "C", "C", "C", "C", "C", "C", "C", "C", "C", "C", "C", "C", "C", "C", "C", "C", "C", "C", "C", "C", "C", "C", "C", "C", "C", "C", "C", "C", "C", "C", "C", "C", "C", "C", "C", "C", "C", "C", "C", "C", "C", "C", "C", "C", "C", "C", "C", "C", "C", "C", "C", "C", "C", "C", "C", "C", "Ti", "Ti", "Ti", "Ir", "Ir", "Ir", "Ti", "Ti", "Ti", "Ir", "Ir", "Ir", "Ti", "Ti", "Ti", "Ir", "Ir", "Ir", "Ti", "Ti", "Ti"], "cartesian_positions_angstrom": [[-1.292, 1.698, -11.99], [-3.402, -0.44, -11.933], [-5.476, 1.734, -11.933], [-1.285, 3.815, -10.244], [-3.346, 1.769, -10.217], [-5.542, -0.425, -10.217], [-0.018, 2.902, -8.484], [-2.517, 2.9, -8.485], [-1.262, 0.709, -8.483], [-3.821, 0.694, -8.465], [-5.002, -1.482, -8.465], [-2.519, 1.432, -7.997], [-6.304, -0.746, -7.997], [-1.266, 3.609, -7.979], [-5.053, 1.442, -7.978], [-3.77, -0.739, -7.973], [-2.524, 1.452, -6.418], [0.013, 1.457, -6.419], [-1.257, 3.635, -6.418], [-5.043, 1.453, -6.414], [-3.77, -0.733, -6.413], [-3.782, 2.176, -5.907], [-1.257, 2.178, -5.919], [-5.026, 0.002, -5.905], [-2.519, -0.004, -5.909], [0.0, 0.002, -5.908], [-3.772, 2.181, -4.365], [-1.257, 2.182, -4.371], [-2.518, 0.003, -4.363], [-5.035, -0.002, -4.364], [-6.294, -2.18, -4.362], [-5.033, -1.454, -3.853], [-2.514, 2.908, -3.854], [-3.778, 0.727, -3.853], [0.001, 2.905, -3.855], [-1.258, 0.73, -3.853], [-5.036, -1.454, -2.313], [-2.518, 2.907, -2.313], [-3.777, 0.727, -2.313], [0.0, 2.907, -2.313], [-1.259, 0.727, -2.313], [-3.777, -0.727, -1.799], [-1.259, 3.634, -1.799], [-2.518, 1.454, -1.799], [-5.036, 1.454, -1.799], [0.0, 1.454, -1.799], [-3.777, -0.727, -0.257], [-1.259, 3.634, -0.257], [-2.518, 1.454, -0.257], [-5.036, 1.454, -0.257], [0.0, 1.454, -0.257], [-2.518, 0.0, 0.257], [0.0, 4.361, 0.257], [-1.259, 2.18, 0.257], [-3.777, 2.18, 0.257], [-5.036, 0.0, 0.257], [-2.518, 0.0, 1.799], [0.0, 4.361, 1.799], [-1.259, 2.18, 1.799], [-3.777, 2.18, 1.799], [-5.036, 0.0, 1.799], [-1.259, 0.727, 2.313], [-5.036, -1.454, 2.313], [0.0, 2.907, 2.313], [-2.518, 2.907, 2.313], [-3.777, 0.727, 2.313], [-1.261, 0.73, 3.852], [-5.034, -1.456, 3.853], [-0.004, 2.904, 3.854], [-2.518, 2.908, 3.852], [-3.778, 0.727, 3.856], [-2.518, 1.457, 4.366], [-3.777, -0.73, 4.363], [-1.26, 3.64, 4.364], [-6.294, -0.732, 4.363], [-5.041, 1.451, 4.37], [-2.514, 1.452, 5.908], [-3.778, -0.732, 5.906], [-1.262, 3.633, 5.909], [-6.293, -0.732, 5.905], [-5.036, 1.448, 5.917], [-1.25, 2.178, 6.411], [-2.528, -0.003, 6.413], [-5.035, -0.006, 6.419], [-3.773, 2.175, 6.419], [-6.296, 2.177, 6.417], [-2.529, -0.004, 7.972], [-1.248, 2.176, 7.972], [-5.034, 0.012, 7.981], [-3.777, 2.183, 7.997], [-6.286, 2.184, 7.994], [-1.296, 0.739, 8.462], [-2.476, 2.921, 8.466], [-6.285, 0.718, 8.484], [-3.784, 0.717, 8.486], [-5.032, -1.449, 8.485], [-3.001, 1.865, 10.219], [-0.787, 4.042, 10.219], [-5.038, -0.191, 10.246], [-2.933, -0.289, 11.938], [-0.857, 1.89, 11.939], [-5.044, 1.928, 11.999], [-0.86, -0.278, 13.592], [-5.039, -0.271, 13.597], [-2.934, 1.902, 13.594], [-0.843, 1.902, 15.197], [-5.041, 1.906, 15.186], [-2.945, -0.278, 15.218], [-0.832, -0.278, 16.941], [-5.054, -0.274, 16.942], [-2.944, 1.904, 16.942], [-0.845, 1.9, 18.693], [-5.043, 1.904, 18.682], [-2.94, -0.277, 18.662], [-0.851, -0.283, 20.29], [-5.03, -0.275, 20.29], [-2.956, 1.907, 20.291]]}, "structure_relaxed_in_r2scan": {"lattice_angstrom": [[0.0, 4.361, 0.0], [-6.294, -2.18, 0.0], [0.432, 0.11, 33.883]], "species": ["Ir", "Ir", "Ir", "Ti", "Ti", "Ti", "C", "C", "C", "C", "C", "C", "C", "C", "C", "C", "C", "C", "C", "C", "C", "C", "C", "C", "C", "C", "C", "C", "C", "C", "C", "C", "C", "C", "C", "C", "C", "C", "C", "C", "C", "C", "C", "C", "C", "C", "C", "C", "C", "C", "C", "C", "C", "C", "C", "C", "C", "C", "C", "C", "C", "C", "C", "C", "C", "C", "C", "C", "C", "C", "C", "C", "C", "C", "C", "C", "C", "C", "C", "C", "C", "C", "C", "C", "C", "C", "C", "C", "C", "C", "C", "C", "C", "C", "C", "C", "Ti", "Ti", "Ti", "Ir", "Ir", "Ir", "Ti", "Ti", "Ti", "Ir", "Ir", "Ir", "Ti", "Ti", "Ti", "Ir", "Ir", "Ir", "Ti", "Ti", "Ti"], "cartesian_positions_angstrom": [[-1.275, 1.757, -11.968], [-3.366, -0.396, -11.947], [-5.478, 1.782, -11.948], [-1.265, 3.854, -10.26], [-3.361, 1.81, -10.227], [-5.497, -0.385, -10.232], [-0.008, 2.905, -8.486], [-2.518, 2.906, -8.486], [-1.259, 0.718, -8.48], [-3.819, 0.69, -8.472], [-4.998, -1.486, -8.47], [-2.518, 1.439, -8.005], [-6.299, -0.74, -8.003], [-1.262, 3.618, -7.979], [-5.047, 1.435, -7.971], [-3.77, -0.744, -7.971], [-2.528, 1.44, -6.427], [0.008, 1.441, -6.43], [-1.26, 3.619, -6.415], [-5.04, 1.452, -6.413], [-3.777, -0.732, -6.417], [-3.778, 2.176, -5.914], [-1.26, 2.167, -5.925], [-5.035, -0.004, -5.914], [-2.518, -0.012, -5.916], [-0.003, -0.007, -5.917], [-3.779, 2.171, -4.369], [-1.26, 2.162, -4.367], [-2.519, -0.008, -4.369], [-5.039, -0.004, -4.37], [-6.293, -2.185, -4.372], [-5.036, -1.457, -3.853], [-2.519, 2.899, -3.857], [-3.778, 0.718, -3.853], [-0.002, 2.902, -3.857], [-1.259, 0.712, -3.856], [-5.036, -1.454, -2.313], [-2.518, 2.907, -2.313], [-3.777, 0.727, -2.313], [0.0, 2.907, -2.313], [-1.259, 0.727, -2.313], [-3.777, -0.727, -1.799], [-1.259, 3.634, -1.799], [-2.518, 1.454, -1.799], [-5.036, 1.454, -1.799], [0.0, 1.454, -1.799], [-3.777, -0.727, -0.257], [-1.259, 3.634, -0.257], [-2.518, 1.454, -0.257], [-5.036, 1.454, -0.257], [0.0, 1.454, -0.257], [-2.518, 0.0, 0.257], [0.0, 4.361, 0.257], [-1.259, 2.18, 0.257], [-3.777, 2.18, 0.257], [-5.036, 0.0, 0.257], [-2.518, 0.0, 1.799], [0.0, 4.361, 1.799], [-1.259, 2.18, 1.799], [-3.777, 2.18, 1.799], [-5.036, 0.0, 1.799], [-1.259, 0.727, 2.313], [-5.036, -1.454, 2.313], [0.0, 2.907, 2.313], [-2.518, 2.907, 2.313], [-3.777, 0.727, 2.313], [-1.26, 0.736, 3.854], [-5.033, -1.449, 3.861], [-0.002, 2.911, 3.856], [-2.516, 2.912, 3.852], [-3.78, 0.731, 3.856], [-2.522, 1.458, 4.369], [-3.775, -0.723, 4.369], [-1.257, 3.642, 4.368], [-6.292, -0.724, 4.368], [-5.037, 1.459, 4.373], [-2.514, 1.46, 5.914], [-3.776, -0.725, 5.916], [-1.263, 3.64, 5.913], [-6.293, -0.722, 5.917], [-5.038, 1.456, 5.927], [-1.251, 2.185, 6.419], [-2.525, 0.006, 6.417], [-5.033, 0.006, 6.413], [-3.772, 2.183, 6.428], [-6.3, 2.186, 6.428], [-2.527, 0.004, 7.972], [-1.249, 2.187, 7.977], [-5.033, 0.004, 7.978], [-3.78, 2.186, 8.006], [-6.286, 2.187, 8.005], [-1.298, 0.748, 8.473], [-2.479, 2.931, 8.475], [-6.287, 0.72, 8.486], [-3.779, 0.718, 8.486], [-5.032, -1.452, 8.488], [-2.958, 1.822, 10.23], [-0.819, 4.006, 10.235], [-5.046, -0.226, 10.263], [-2.949, -0.335, 11.95], [-0.839, 1.846, 11.952], [-5.04, 1.872, 11.972], [-0.876, -0.326, 13.594], [-5.01, -0.315, 13.608], [-2.937, 1.859, 13.608], [-0.832, 1.865, 15.119], [-5.05, 1.86, 15.111], [-2.944, -0.312, 15.275], [-0.763, -0.303, 16.942], [-5.12, -0.312, 16.946], [-2.942, 1.873, 16.944], [-0.834, 1.884, 18.776], [-5.051, 1.88, 18.77], [-2.939, -0.304, 18.615], [-0.872, -0.302, 20.28], [-5.008, -0.292, 20.293], [-2.946, 1.884, 20.281]]}}, {"contact_face": "(100)", "contact_strains_percent": [-1.4, -4.1], "area_angstrom2": 38.4, "formula": "C126Ir16Ti20", "electron_barrier_eV": 3.86, "hole_barrier_eV": 1.44, "interface_energy_J_per_m2": 2.43, "k_mesh": [6, 6, 1], "largest_force_eV_per_angstrom": 0.333, "relaxation_settled": true, "thickest_mixed_layer_angstrom": 0.0, "contact_atoms": 36, "contact_atoms_over_3.6_angstrom_from_the_semiconductors": 22, "structure_from_the_learned_potential": {"lattice_angstrom": [[-1.259, 6.541, 0.0], [-5.035, -4.361, 0.0], [-0.699, -1.349, 32.951]], "species": ["Ti", "Ti", "Ti", "Ti", "Ir", "Ir", "Ir", "Ir", "Ti", "Ti", "Ti", "Ti", "C", "C", "C", "C", "C", "C", "C", "C", "C", "C", "C", "C", "C", "C", "C", "C", "C", "C", "C", "C", "C", "C", "C", "C", "C", "C", "C", "C", "C", "C", "C", "C", "C", "C", "C", "C", "C", "C", "C", "C", "C", "C", "C", "C", "C", "C", "C", "C", "C", "C", "C", "C", "C", "C", "C", "C", "C", "C", "C", "C", "C", "C", "C", "C", "C", "C", "C", "C", "C", "C", "C", "C", "C", "C", "C", "C", "C", "C", "C", "C", "C", "C", "C", "C", "C", "C", "C", "C", "C", "C", "C", "C", "C", "C", "C", "C", "C", "C", "C", "C", "C", "C", "C", "C", "C", "C", "C", "C", "C", "C", "C", "C", "C", "C", "C", "C", "C", "C", "C", "C", "C", "C", "C", "C", "C", "C", "Ti", "Ti", "Ti", "Ti", "Ir", "Ir", "Ir", "Ir", "Ti", "Ti", "Ti", "Ti", "Ir", "Ir", "Ir", "Ir", "Ti", "Ti", "Ti", "Ti", "Ir", "Ir", "Ir", "Ir"], "cartesian_positions_angstrom": [[-4.254, 2.215, -13.375], [-0.974, -0.547, -13.418], [-1.252, 2.78, -13.337], [-3.654, -1.082, -13.381], [-2.551, 0.934, -11.927], [-5.411, 0.432, -11.908], [-3.15, 3.991, -11.852], [-4.722, -3.13, -11.856], [-3.705, -0.981, -10.296], [-1.336, 2.71, -10.258], [-0.979, -0.589, -10.208], [-4.211, 2.116, -10.154], [-5.028, -1.456, -8.491], [-3.787, 0.714, -8.489], [-2.501, -1.431, -8.487], [-2.549, 2.875, -8.482], [-1.254, 0.75, -8.483], [-1.283, 5.095, -8.46], [-5.042, 2.923, -8.432], [-1.268, 3.638, -8.017], [-3.772, 3.642, -8.001], [-3.783, -0.717, -8.001], [-2.522, 1.435, -7.99], [-5.034, -2.904, -7.997], [-5.05, 1.448, -7.98], [-1.267, -0.707, -7.967], [-1.257, 3.625, -6.424], [-2.523, 1.447, -6.418], [-3.768, 3.638, -6.42], [-3.78, -0.731, -6.43], [-5.032, -2.904, -6.425], [-1.257, -0.717, -6.405], [-5.032, 1.444, -6.406], [-5.031, -0.01, -5.918], [-3.778, 2.184, -5.914], [-3.77, -2.18, -5.918], [-1.259, 2.173, -5.911], [-2.514, 4.357, -5.913], [-5.03, -4.356, -5.903], [-2.529, -0.003, -5.906], [-5.036, -0.011, -4.372], [-3.774, -2.18, -4.369], [-3.779, 2.18, -4.369], [-6.294, 2.181, -4.362], [-1.259, 2.175, -4.369], [-2.521, -0.004, -4.369], [-2.516, 4.361, -4.368], [-5.04, -1.464, -3.851], [-1.258, 5.086, -3.854], [-3.775, 0.724, -3.857], [-5.036, 2.904, -3.853], [-1.264, 0.723, -3.858], [-2.513, 2.905, -3.863], [-2.514, -1.452, -3.856], [-5.036, -1.454, -2.313], [-1.259, 5.088, -2.313], [-3.777, 0.727, -2.313], [-5.036, 2.907, -2.313], [-1.259, 0.727, -2.313], [-2.518, 2.907, -2.313], [-2.518, -1.454, -2.313], [-3.777, -0.727, -1.799], [-5.036, 1.454, -1.799], [-2.518, 1.454, -1.799], [-3.777, 3.634, -1.799], [-5.036, -2.907, -1.799], [-1.259, 3.634, -1.799], [-1.259, -0.727, -1.799], [-3.777, -0.727, -0.257], [-5.036, 1.454, -0.257], [-2.518, 1.454, -0.257], [-3.777, 3.634, -0.257], [-5.036, -2.907, -0.257], [-1.259, 3.634, -0.257], [-1.259, -0.727, -0.257], [-2.518, 0.0, 0.257], [-3.777, 2.18, 0.257], [-1.259, 2.18, 0.257], [-2.518, 4.361, 0.257], [-3.777, -2.18, 0.257], [-5.036, 0.0, 0.257], [-1.259, 6.541, 0.257], [-2.518, 0.0, 1.799], [-3.777, 2.18, 1.799], [-1.259, 2.18, 1.799], [-2.518, 4.361, 1.799], [-3.777, -2.18, 1.799], [-5.036, 0.0, 1.799], [-1.259, 6.541, 1.799], [-1.259, 0.727, 2.313], [-2.518, 2.907, 2.313], [-5.036, -1.454, 2.313], [-1.259, 5.088, 2.313], [-2.518, -1.454, 2.313], [-3.777, 0.727, 2.313], [-5.036, 2.907, 2.313], [-1.267, 0.724, 3.855], [-2.527, 2.9, 3.861], [-5.044, -1.453, 3.852], [-1.261, 5.087, 3.857], [-2.519, -1.457, 3.853], [-3.783, 0.724, 3.853], [-5.04, 2.907, 3.859], [-3.783, 3.637, 4.363], [-1.266, -0.73, 4.366], [-1.265, 3.634, 4.37], [-5.045, -2.908, 4.366], [-2.523, 1.443, 4.367], [-5.037, 1.454, 4.36], [-3.779, -0.731, 4.366], [-3.78, 3.634, 5.904], [-2.528, 1.442, 5.905], [-1.27, -0.729, 5.911], [-5.041, -2.908, 5.91], [-5.044, 1.453, 5.906], [-1.266, 3.634, 5.913], [-3.782, -0.732, 5.912], [-3.783, -2.187, 6.403], [-3.776, 2.183, 6.42], [-1.276, 2.179, 6.402], [-2.518, 4.359, 6.416], [-2.533, -0.009, 6.416], [-1.267, 6.541, 6.413], [-5.036, -0.003, 6.42], [-3.777, -2.201, 7.96], [-3.775, 2.187, 7.99], [-1.256, 2.183, 7.976], [-2.517, 4.341, 7.994], [-1.269, 6.531, 7.987], [-2.525, -0.012, 7.998], [-5.029, -0.011, 8.015], [-1.256, 0.71, 8.432], [-5.022, -1.471, 8.454], [-2.539, -1.485, 8.48], [-5.047, 2.882, 8.472], [-3.752, 0.749, 8.485], [-1.271, 5.08, 8.487], [-2.517, 2.914, 8.491], [-2.089, 1.513, 10.157], [-4.065, -2.326, 10.202], [-2.598, 4.617, 10.294], [-4.967, 0.918, 10.263], [-0.314, 0.218, 11.854], [-3.142, -0.373, 11.854], [-0.884, 3.194, 11.91], [-3.747, 2.702, 11.926], [-2.632, 4.716, 13.386], [-5.042, 0.853, 13.334], [-4.063, -2.362, 13.416], [-2.045, 1.417, 13.371], [-3.747, 2.636, 14.956], [-3.175, -0.345, 14.941], [-0.328, 0.191, 14.936], [-0.905, 3.198, 14.94], [-5.019, 0.851, 16.392], [-4.179, -2.381, 16.579], [-2.812, 4.666, 16.371], [-1.978, 1.431, 16.555], [-3.811, 2.622, 18.006], [-3.242, -0.358, 17.994], [-0.366, -0.091, 18.011], [-1.046, 3.435, 18.008]]}, "structure_relaxed_in_r2scan": {"lattice_angstrom": [[-1.259, 6.541, 0.0], [-5.035, -4.361, 0.0], [-0.807, -1.272, 32.881]], "species": ["Ti", "Ti", "Ti", "Ti", "Ir", "Ir", "Ir", "Ir", "Ti", "Ti", "Ti", "Ti", "C", "C", "C", "C", "C", "C", "C", "C", "C", "C", "C", "C", "C", "C", "C", "C", "C", "C", "C", "C", "C", "C", "C", "C", "C", "C", "C", "C", "C", "C", "C", "C", "C", "C", "C", "C", "C", "C", "C", "C", "C", "C", "C", "C", "C", "C", "C", "C", "C", "C", "C", "C", "C", "C", "C", "C", "C", "C", "C", "C", "C", "C", "C", "C", "C", "C", "C", "C", "C", "C", "C", "C", "C", "C", "C", "C", "C", "C", "C", "C", "C", "C", "C", "C", "C", "C", "C", "C", "C", "C", "C", "C", "C", "C", "C", "C", "C", "C", "C", "C", "C", "C", "C", "C", "C", "C", "C", "C", "C", "C", "C", "C", "C", "C", "C", "C", "C", "C", "C", "C", "C", "C", "C", "C", "C", "C", "Ti", "Ti", "Ti", "Ti", "Ir", "Ir", "Ir", "Ir", "Ti", "Ti", "Ti", "Ti", "Ir", "Ir", "Ir", "Ir", "Ti", "Ti", "Ti", "Ti", "Ir", "Ir", "Ir", "Ir"], "cartesian_positions_angstrom": [[-4.176, 2.171, -13.343], [-0.912, -0.582, -13.474], [-1.24, 2.716, -13.334], [-3.697, -1.112, -13.428], [-2.516, 0.787, -11.898], [-5.399, 0.416, -11.847], [-3.157, 4.073, -11.836], [-4.697, -3.161, -11.854], [-3.715, -1.035, -10.3], [-1.341, 2.663, -10.296], [-0.919, -0.593, -10.207], [-4.18, 2.124, -10.184], [-5.042, -1.452, -8.495], [-3.788, 0.724, -8.471], [-2.504, -1.426, -8.477], [-2.553, 2.886, -8.484], [-1.26, 0.76, -8.471], [-1.277, 5.102, -8.439], [-5.052, 2.926, -8.441], [-1.274, 3.644, -8.017], [-3.784, 3.649, -8.0], [-3.783, -0.712, -7.995], [-2.531, 1.45, -7.976], [-5.042, -2.897, -7.989], [-5.05, 1.454, -7.98], [-1.27, -0.703, -7.958], [-1.272, 3.638, -6.422], [-2.517, 1.448, -6.408], [-3.782, 3.642, -6.416], [-3.776, -0.722, -6.415], [-5.038, -2.898, -6.414], [-1.258, -0.718, -6.404], [-5.034, 1.454, -6.408], [-5.04, -0.002, -5.918], [-3.775, 2.182, -5.915], [-3.783, -2.174, -5.91], [-1.262, 2.189, -5.912], [-2.528, 4.367, -5.916], [-5.035, -4.352, -5.915], [-2.515, 0.001, -5.904], [-5.041, 0.005, -4.363], [-3.776, -2.18, -4.36], [-3.776, 2.182, -4.368], [-6.292, 2.182, -4.369], [-1.26, 2.189, -4.364], [-2.514, 0.006, -4.36], [-2.521, 4.364, -4.366], [-5.034, -1.447, -3.857], [-1.264, 5.092, -3.857], [-3.777, 0.727, -3.857], [-5.034, 2.906, -3.856], [-1.252, 0.734, -3.856], [-2.521, 2.912, -3.854], [-2.52, -1.447, -3.856], [-5.036, -1.454, -2.313], [-1.259, 5.088, -2.313], [-3.777, 0.727, -2.313], [-5.036, 2.907, -2.313], [-1.259, 0.727, -2.313], [-2.518, 2.907, -2.313], [-2.518, -1.454, -2.313], [-3.777, -0.727, -1.799], [-5.036, 1.454, -1.799], [-2.518, 1.454, -1.799], [-3.777, 3.634, -1.799], [-5.036, -2.907, -1.799], [-1.259, 3.634, -1.799], [-1.259, -0.727, -1.799], [-3.777, -0.727, -0.257], [-5.036, 1.454, -0.257], [-2.518, 1.454, -0.257], [-3.777, 3.634, -0.257], [-5.036, -2.907, -0.257], [-1.259, 3.634, -0.257], [-1.259, -0.727, -0.257], [-2.518, 0.0, 0.257], [-3.777, 2.18, 0.257], [-1.259, 2.18, 0.257], [-2.518, 4.361, 0.257], [-3.777, -2.18, 0.257], [-5.036, 0.0, 0.257], [-1.259, 6.541, 0.257], [-2.518, 0.0, 1.799], [-3.777, 2.18, 1.799], [-1.259, 2.18, 1.799], [-2.518, 4.361, 1.799], [-3.777, -2.18, 1.799], [-5.036, 0.0, 1.799], [-1.259, 6.541, 1.799], [-1.259, 0.727, 2.313], [-2.518, 2.907, 2.313], [-5.036, -1.454, 2.313], [-1.259, 5.088, 2.313], [-2.518, -1.454, 2.313], [-3.777, 0.727, 2.313], [-5.036, 2.907, 2.313], [-1.26, 0.728, 3.857], [-2.514, 2.904, 3.855], [-5.039, -1.459, 3.858], [-1.26, 5.089, 3.855], [-2.523, -1.453, 3.858], [-3.781, 0.723, 3.857], [-5.032, 2.906, 3.855], [-3.77, 3.633, 4.365], [-1.262, -0.728, 4.366], [-1.258, 3.637, 4.369], [-5.033, -2.914, 4.364], [-2.522, 1.45, 4.366], [-5.037, 1.453, 4.372], [-3.784, -0.73, 4.368], [-3.769, 3.628, 5.912], [-2.519, 1.448, 5.914], [-1.263, -0.73, 5.916], [-5.031, -2.909, 5.91], [-5.035, 1.462, 5.92], [-1.254, 3.633, 5.924], [-3.78, -0.731, 5.919], [-3.769, -2.19, 6.407], [-3.771, 2.182, 6.418], [-1.259, 2.176, 6.412], [-2.513, 4.362, 6.42], [-2.524, -0.01, 6.426], [-1.266, 6.539, 6.418], [-5.03, 0.011, 6.428], [-3.767, -2.201, 7.961], [-3.765, 2.187, 7.984], [-1.242, 2.18, 7.985], [-2.51, 4.346, 7.999], [-1.252, 6.528, 7.994], [-2.506, -0.013, 8.01], [-5.014, -0.012, 8.023], [-1.238, 0.711, 8.451], [-5.017, -1.467, 8.446], [-2.531, -1.483, 8.48], [-5.037, 2.879, 8.474], [-3.738, 0.75, 8.49], [-1.248, 5.083, 8.498], [-2.506, 2.91, 8.477], [-2.114, 1.51, 10.192], [-4.115, -2.317, 10.212], [-2.579, 4.668, 10.303], [-4.952, 0.963, 10.302], [-0.333, 0.249, 11.858], [-3.132, -0.443, 11.841], [-0.891, 3.214, 11.854], [-3.775, 2.846, 11.903], [-2.589, 4.741, 13.431], [-5.047, 0.914, 13.34], [-4.118, -2.33, 13.478], [-2.113, 1.458, 13.349], [-3.794, 2.681, 14.934], [-3.209, -0.3, 14.932], [-0.395, 0.276, 14.922], [-0.946, 3.188, 14.905], [-5.057, 0.879, 16.321], [-4.264, -2.36, 16.571], [-2.829, 4.715, 16.317], [-2.035, 1.476, 16.566], [-3.884, 2.654, 17.955], [-3.3, -0.323, 17.953], [-0.403, -0.101, 17.964], [-1.112, 3.528, 17.984]]}}, {"contact_face": "(100)", "contact_strains_percent": [1.5, -4.2], "area_angstrom2": 49.4, "formula": "C164Ir20Ti25", "electron_barrier_eV": 3.92, "hole_barrier_eV": 1.38, "interface_energy_J_per_m2": 2.73, "k_mesh": [4, 4, 1], "largest_force_eV_per_angstrom": 0.307, "relaxation_settled": true, "thickest_mixed_layer_angstrom": 0.0, "contact_atoms": 45, "contact_atoms_over_3.6_angstrom_from_the_semiconductors": 25, "structure_from_the_learned_potential": {"lattice_angstrom": [[-1.259, 6.541, 0.0], [-7.553, 0.0, 0.0], [3.104, -1.334, 32.598]], "species": ["Ti", "Ti", "Ti", "Ti", "Ti", "Ir", "Ir", "Ir", "Ir", "Ir", "Ti", "Ti", "Ti", "Ti", "Ti", "C", "C", "C", "C", "C", "C", "C", "C", "C", "C", "C", "C", "C", "C", "C", "C", "C", "C", "C", "C", "C", "C", "C", "C", "C", "C", "C", "C", "C", "C", "C", "C", "C", "C", "C", "C", "C", "C", "C", "C", "C", "C", "C", "C", "C", "C", "C", "C", "C", "C", "C", "C", "C", "C", "C", "C", "C", "C", "C", "C", "C", "C", "C", "C", "C", "C", "C", "C", "C", "C", "C", "C", "C", "C", "C", "C", "C", "C", "C", "C", "C", "C", "C", "C", "C", "C", "C", "C", "C", "C", "C", "C", "C", "C", "C", "C", "C", "C", "C", "C", "C", "C", "C", "C", "C", "C", "C", "C", "C", "C", "C", "C", "C", "C", "C", "C", "C", "C", "C", "C", "C", "C", "C", "C", "C", "C", "C", "C", "C", "C", "C", "C", "C", "C", "C", "C", "C", "C", "C", "C", "C", "C", "C", "C", "C", "C", "C", "C", "C", "C", "C", "C", "C", "C", "C", "C", "C", "C", "C", "C", "C", "C", "C", "C", "Ti", "Ti", "Ti", "Ti", "Ti", "Ir", "Ir", "Ir", "Ir", "Ir", "Ti", "Ti", "Ti", "Ti", "Ti", "Ir", "Ir", "Ir", "Ir", "Ir", "Ti", "Ti", "Ti", "Ti", "Ti", "Ir", "Ir", "Ir", "Ir", "Ir"], "cartesian_positions_angstrom": [[-3.434, 2.433, -13.304], [-2.385, 5.277, -13.321], [-5.734, 6.22, -13.248], [-7.7, 1.412, -13.304], [-6.726, 3.796, -13.27], [-4.365, 4.351, -11.886], [-2.332, 0.592, -11.895], [-1.504, 3.338, -11.824], [-5.551, 1.768, -11.791], [-7.836, 5.857, -11.707], [-6.599, 3.796, -10.305], [-0.414, 1.545, -10.285], [-5.388, 6.141, -10.246], [-2.438, 5.363, -10.174], [-3.595, 2.495, -10.154], [-6.057, 0.581, -10.122], [-6.259, 0.704, -8.556], [-6.292, 5.086, -8.488], [-7.547, 2.893, -8.488], [-1.26, 5.075, -8.446], [-5.03, 2.918, -8.489], [-3.782, 5.113, -8.467], [-1.239, 0.694, -8.467], [-3.769, 0.762, -8.475], [-2.492, 2.914, -8.435], [-6.28, 3.633, -8.002], [-7.553, 5.798, -8.005], [-5.036, 5.825, -7.986], [-7.531, 1.443, -8.008], [-5.026, 1.465, -7.992], [-1.245, 3.631, -7.988], [-2.502, 1.448, -7.987], [-3.771, 3.65, -7.987], [-2.513, 5.812, -7.95], [-7.554, 5.815, -6.435], [-6.295, 3.639, -6.424], [-5.043, 1.46, -6.43], [-5.036, 5.819, -6.415], [-7.54, 1.45, -6.438], [-1.25, 3.628, -6.418], [-2.507, 1.453, -6.417], [-3.78, 3.636, -6.413], [-2.521, 5.811, -6.403], [-7.554, 4.364, -5.912], [-6.291, 2.185, -5.919], [-1.249, 2.176, -5.914], [-5.038, 4.362, -5.915], [0.005, -0.0, -5.917], [-5.038, 0.002, -5.918], [-3.776, 2.179, -5.912], [-2.516, 4.356, -5.903], [-3.782, 6.543, -5.906], [-7.553, 4.36, -4.366], [-6.297, 2.179, -4.371], [-5.038, 4.362, -4.367], [-1.253, 2.186, -4.373], [-5.033, -0.005, -4.367], [-7.557, -0.001, -4.373], [-2.513, 4.354, -4.361], [-3.782, 2.183, -4.363], [-2.522, -0.001, -4.366], [-5.04, 2.908, -3.856], [-6.295, 5.086, -3.856], [-6.296, 0.72, -3.864], [-2.52, 2.899, -3.855], [-3.774, 5.085, -3.854], [-3.78, 0.73, -3.858], [-7.55, 2.906, -3.854], [-1.258, 5.089, -3.855], [-1.261, 0.729, -3.856], [-5.036, 2.907, -2.313], [-6.294, 5.088, -2.313], [-6.294, 0.727, -2.313], [-2.518, 2.907, -2.313], [-3.777, 5.088, -2.313], [-3.777, 0.727, -2.313], [-7.553, 2.907, -2.313], [-1.259, 5.088, -2.313], [-1.259, 0.727, -2.313], [-3.777, 3.634, -1.799], [-5.036, 5.814, -1.799], [-5.036, 1.454, -1.799], [-1.259, 3.634, -1.799], [-2.518, 5.814, -1.799], [-2.518, 1.454, -1.799], [-6.294, 3.634, -1.799], [-7.553, 5.814, -1.799], [-7.553, 1.454, -1.799], [-3.777, 3.634, -0.257], [-5.036, 5.814, -0.257], [-5.036, 1.454, -0.257], [-1.259, 3.634, -0.257], [-2.518, 5.814, -0.257], [-2.518, 1.454, -0.257], [-6.294, 3.634, -0.257], [-7.553, 5.814, -0.257], [-7.553, 1.454, -0.257], [-2.518, 4.361, 0.257], [-3.777, 6.541, 0.257], [-3.777, 2.18, 0.257], [-7.553, 4.361, 0.257], [-1.259, 6.541, 0.257], [-1.259, 2.18, 0.257], [-5.036, 4.361, 0.257], [-6.294, 6.541, 0.257], [-6.294, 2.18, 0.257], [-2.518, 4.361, 1.799], [-3.777, 6.541, 1.799], [-3.777, 2.18, 1.799], [-7.553, 4.361, 1.799], [-1.259, 6.541, 1.799], [-1.259, 2.18, 1.799], [-5.036, 4.361, 1.799], [-6.294, 6.541, 1.799], [-6.294, 2.18, 1.799], [-1.259, 5.088, 2.313], [-1.259, 0.727, 2.313], [-2.518, 2.907, 2.313], [-6.294, 5.088, 2.313], [-6.294, 0.727, 2.313], [-7.553, 2.907, 2.313], [-3.777, 5.088, 2.313], [-3.777, 0.727, 2.313], [-5.036, 2.907, 2.313], [-1.256, 5.08, 3.856], [-1.263, 0.718, 3.852], [-2.523, 2.907, 3.856], [-6.297, 5.082, 3.856], [-6.3, 0.718, 3.858], [-7.556, 2.902, 3.855], [-3.78, 5.082, 3.856], [-3.778, 0.719, 3.858], [-5.038, 2.902, 3.852], [-7.558, 1.451, 4.367], [-3.786, 3.631, 4.368], [-7.552, 5.804, 4.374], [-1.26, 3.628, 4.364], [-2.519, 5.805, 4.364], [-2.523, 1.453, 4.365], [-6.294, 3.626, 4.367], [-5.039, 5.805, 4.371], [-5.038, 1.45, 4.364], [-1.258, 3.621, 5.904], [-2.521, 5.811, 5.902], [-3.78, 3.632, 5.906], [-7.556, 1.442, 5.914], [-7.559, 5.798, 5.92], [-2.524, 1.45, 5.908], [-6.292, 3.622, 5.916], [-5.036, 5.804, 5.925], [-5.043, 1.448, 5.914], [-2.515, 4.36, 6.393], [-2.523, -0.003, 6.416], [-8.814, 6.527, 6.415], [-1.266, 2.169, 6.415], [-3.785, 2.184, 6.423], [-6.301, 6.53, 6.423], [-5.038, 4.348, 6.439], [-7.551, 4.34, 6.422], [-6.297, 2.167, 6.426], [-2.519, 4.359, 7.945], [-2.516, 0.005, 7.985], [-1.255, 6.523, 7.986], [-1.272, 2.184, 7.983], [-7.556, 4.35, 7.993], [-3.795, 2.187, 8.0], [-5.053, 0.017, 8.001], [-5.044, 4.381, 8.015], [-6.297, 2.17, 7.987], [-3.776, 5.099, 8.437], [-1.269, 0.717, 8.437], [-2.535, 2.934, 8.462], [-1.257, 5.063, 8.466], [-7.557, 2.869, 8.471], [-6.304, 5.106, 8.478], [-3.774, 0.736, 8.483], [-6.302, 0.723, 8.498], [-5.065, 2.928, 8.552], [-5.282, 3.062, 10.12], [-2.597, 4.857, 10.169], [-0.19, 1.182, 10.164], [-7.204, 4.05, 10.248], [-3.378, 2.104, 10.269], [-6.003, 6.389, 10.304], [-4.748, 4.328, 11.708], [-5.78, 1.877, 11.797], [-2.29, 0.325, 11.827], [-1.488, 3.077, 11.897], [-8.24, 5.848, 11.887], [-5.876, 6.376, 13.274], [-3.641, 2.236, 13.304], [-6.864, 3.97, 13.243], [-2.66, 4.94, 13.319], [-0.348, 1.24, 13.297], [-8.176, 5.79, 14.817], [-2.349, 0.397, 14.843], [-5.847, 1.867, 14.769], [-1.467, 3.093, 14.832], [-4.688, 4.371, 14.784], [-0.338, 1.169, 16.293], [-3.632, 2.356, 16.35], [-6.853, 3.938, 16.203], [-2.64, 4.933, 16.389], [-5.868, 6.487, 16.256], [-8.053, 5.778, 17.768], [-2.376, 0.447, 17.831], [-5.889, 1.926, 17.759], [-1.325, 3.076, 17.78], [-4.794, 4.48, 17.822]]}, "structure_relaxed_in_r2scan": {"lattice_angstrom": [[-1.259, 6.541, 0.0], [-7.553, 0.0, 0.0], [3.206, -1.263, 32.543]], "species": ["Ti", "Ti", "Ti", "Ti", "Ti", "Ir", "Ir", "Ir", "Ir", "Ir", "Ti", "Ti", "Ti", "Ti", "Ti", "C", "C", "C", "C", "C", "C", "C", "C", "C", "C", "C", "C", "C", "C", "C", "C", "C", "C", "C", "C", "C", "C", "C", "C", "C", "C", "C", "C", "C", "C", "C", "C", "C", "C", "C", "C", "C", "C", "C", "C", "C", "C", "C", "C", "C", "C", "C", "C", "C", "C", "C", "C", "C", "C", "C", "C", "C", "C", "C", "C", "C", "C", "C", "C", "C", "C", "C", "C", "C", "C", "C", "C", "C", "C", "C", "C", "C", "C", "C", "C", "C", "C", "C", "C", "C", "C", "C", "C", "C", "C", "C", "C", "C", "C", "C", "C", "C", "C", "C", "C", "C", "C", "C", "C", "C", "C", "C", "C", "C", "C", "C", "C", "C", "C", "C", "C", "C", "C", "C", "C", "C", "C", "C", "C", "C", "C", "C", "C", "C", "C", "C", "C", "C", "C", "C", "C", "C", "C", "C", "C", "C", "C", "C", "C", "C", "C", "C", "C", "C", "C", "C", "C", "C", "C", "C", "C", "C", "C", "C", "C", "C", "C", "C", "C", "Ti", "Ti", "Ti", "Ti", "Ti", "Ir", "Ir", "Ir", "Ir", "Ir", "Ti", "Ti", "Ti", "Ti", "Ti", "Ir", "Ir", "Ir", "Ir", "Ir", "Ti", "Ti", "Ti", "Ti", "Ti", "Ir", "Ir", "Ir", "Ir", "Ir"], "cartesian_positions_angstrom": [[-3.492, 2.352, -13.269], [-2.444, 5.215, -13.336], [-5.778, 6.16, -13.225], [-7.74, 1.393, -13.36], [-6.761, 3.766, -13.272], [-4.41, 4.286, -11.854], [-2.297, 0.505, -11.878], [-1.524, 3.287, -11.827], [-5.642, 1.747, -11.796], [-7.926, 5.847, -11.678], [-6.714, 3.841, -10.342], [-0.505, 1.498, -10.319], [-5.385, 6.142, -10.26], [-2.44, 5.197, -10.18], [-3.684, 2.435, -10.176], [-6.072, 0.599, -10.108], [-6.266, 0.7, -8.538], [-6.29, 5.085, -8.492], [-7.558, 2.891, -8.498], [-1.246, 5.076, -8.448], [-5.032, 2.913, -8.482], [-3.778, 5.111, -8.453], [-1.244, 0.703, -8.464], [-3.777, 0.768, -8.471], [-2.503, 2.93, -8.468], [-6.283, 3.624, -8.015], [-7.546, 5.8, -7.996], [-5.029, 5.827, -7.994], [-7.54, 1.443, -7.992], [-5.037, 1.466, -7.98], [-1.252, 3.635, -7.995], [-2.503, 1.455, -8.001], [-3.781, 3.652, -7.987], [-2.509, 5.819, -7.946], [-7.548, 5.814, -6.424], [-6.3, 3.628, -6.429], [-5.045, 1.455, -6.423], [-5.043, 5.827, -6.418], [-7.545, 1.445, -6.424], [-1.257, 3.627, -6.424], [-2.517, 1.455, -6.423], [-3.781, 3.636, -6.418], [-2.515, 5.806, -6.4], [-7.552, 4.355, -5.92], [-6.297, 2.178, -5.914], [-1.254, 2.179, -5.92], [-5.042, 4.364, -5.924], [0.005, -0.004, -5.914], [-5.039, 0.006, -5.911], [-3.782, 2.182, -5.92], [-2.519, 4.353, -5.908], [-3.774, 6.542, -5.913], [-7.558, 4.362, -4.37], [-6.3, 2.182, -4.366], [-5.041, 4.362, -4.37], [-1.259, 2.175, -4.372], [-5.038, 0.003, -4.364], [-7.557, 0.002, -4.368], [-2.518, 4.354, -4.364], [-3.781, 2.181, -4.373], [-2.522, -0.005, -4.365], [-5.041, 2.908, -3.857], [-6.299, 5.087, -3.858], [-6.3, 0.728, -3.854], [-2.519, 2.9, -3.854], [-3.779, 5.081, -3.857], [-3.776, 0.729, -3.855], [-7.559, 2.908, -3.857], [-1.262, 5.089, -3.855], [-1.264, 0.727, -3.855], [-5.036, 2.907, -2.313], [-6.294, 5.088, -2.313], [-6.294, 0.727, -2.313], [-2.518, 2.907, -2.313], [-3.777, 5.088, -2.313], [-3.777, 0.727, -2.313], [-7.553, 2.907, -2.313], [-1.259, 5.088, -2.313], [-1.259, 0.727, -2.313], [-3.777, 3.634, -1.799], [-5.036, 5.814, -1.799], [-5.036, 1.454, -1.799], [-1.259, 3.634, -1.799], [-2.518, 5.814, -1.799], [-2.518, 1.454, -1.799], [-6.294, 3.634, -1.799], [-7.553, 5.814, -1.799], [-7.553, 1.454, -1.799], [-3.777, 3.634, -0.257], [-5.036, 5.814, -0.257], [-5.036, 1.454, -0.257], [-1.259, 3.634, -0.257], [-2.518, 5.814, -0.257], [-2.518, 1.454, -0.257], [-6.294, 3.634, -0.257], [-7.553, 5.814, -0.257], [-7.553, 1.454, -0.257], [-2.518, 4.361, 0.257], [-3.777, 6.541, 0.257], [-3.777, 2.18, 0.257], [-7.553, 4.361, 0.257], [-1.259, 6.541, 0.257], [-1.259, 2.18, 0.257], [-5.036, 4.361, 0.257], [-6.294, 6.541, 0.257], [-6.294, 2.18, 0.257], [-2.518, 4.361, 1.799], [-3.777, 6.541, 1.799], [-3.777, 2.18, 1.799], [-7.553, 4.361, 1.799], [-1.259, 6.541, 1.799], [-1.259, 2.18, 1.799], [-5.036, 4.361, 1.799], [-6.294, 6.541, 1.799], [-6.294, 2.18, 1.799], [-1.259, 5.088, 2.313], [-1.259, 0.727, 2.313], [-2.518, 2.907, 2.313], [-6.294, 5.088, 2.313], [-6.294, 0.727, 2.313], [-7.553, 2.907, 2.313], [-3.777, 5.088, 2.313], [-3.777, 0.727, 2.313], [-5.036, 2.907, 2.313], [-1.256, 5.094, 3.857], [-1.261, 0.731, 3.856], [-2.515, 2.908, 3.854], [-6.289, 5.082, 3.858], [-6.291, 0.727, 3.858], [-7.55, 2.907, 3.856], [-3.775, 5.09, 3.855], [-3.771, 0.724, 3.857], [-5.029, 2.907, 3.855], [-7.552, 1.452, 4.368], [-3.773, 3.636, 4.367], [-7.544, 5.813, 4.369], [-1.255, 3.638, 4.363], [-2.518, 5.819, 4.366], [-2.519, 1.459, 4.374], [-6.289, 3.628, 4.369], [-5.034, 5.812, 4.371], [-5.029, 1.45, 4.364], [-1.258, 3.625, 5.912], [-2.523, 5.812, 5.91], [-3.782, 3.632, 5.912], [-7.555, 1.447, 5.915], [-7.548, 5.812, 5.923], [-2.53, 1.45, 5.923], [-6.299, 3.629, 5.915], [-5.038, 5.808, 5.922], [-5.038, 1.446, 5.911], [-2.518, 4.358, 6.403], [-2.525, 0.002, 6.426], [-8.813, 6.533, 6.418], [-1.266, 2.172, 6.422], [-3.795, 2.183, 6.423], [-6.289, 6.54, 6.428], [-5.042, 4.349, 6.429], [-7.553, 4.351, 6.419], [-6.289, 2.174, 6.415], [-2.522, 4.36, 7.95], [-2.527, 0.004, 7.997], [-1.251, 6.528, 7.986], [-1.271, 2.181, 8.0], [-7.558, 4.352, 7.994], [-3.79, 2.193, 7.99], [-5.046, 0.01, 8.013], [-5.039, 4.375, 8.0], [-6.297, 2.172, 7.973], [-3.788, 5.103, 8.445], [-1.27, 0.703, 8.467], [-2.53, 2.932, 8.458], [-1.253, 5.07, 8.453], [-7.553, 2.872, 8.471], [-6.296, 5.092, 8.494], [-3.775, 0.747, 8.497], [-6.295, 0.727, 8.481], [-5.068, 2.933, 8.538], [-5.267, 3.042, 10.108], [-2.599, 5.021, 10.177], [-0.094, 1.225, 10.175], [-7.209, 4.047, 10.263], [-3.278, 2.157, 10.306], [-5.884, 6.348, 10.343], [-4.657, 4.334, 11.679], [-5.691, 1.896, 11.796], [-2.273, 0.373, 11.829], [-1.501, 3.152, 11.874], [-8.189, 5.91, 11.853], [-5.84, 6.403, 13.278], [-3.603, 2.246, 13.358], [-6.825, 4.028, 13.226], [-2.603, 4.987, 13.328], [-0.297, 1.31, 13.264], [-8.13, 5.836, 14.786], [-2.272, 0.433, 14.821], [-5.837, 1.921, 14.754], [-1.398, 3.132, 14.822], [-4.622, 4.396, 14.758], [-0.292, 1.2, 16.269], [-3.598, 2.368, 16.342], [-6.811, 3.994, 16.172], [-2.584, 4.939, 16.364], [-5.804, 6.538, 16.202], [-8.015, 5.8, 17.719], [-2.296, 0.461, 17.788], [-5.864, 1.952, 17.722], [-1.275, 3.094, 17.756], [-4.756, 4.516, 17.782]]}}], "notes_on_the_results": {"notes": ["the search could add or remove atoms at the chemical potentials given, as if from a reservoir, and the interface energy includes what that gained; had the two crystals been their only source, with pure elements left over, the same cells would give 3.23 J/m², or less if those elements reacted in turn"]}, "run_times": ["structure search with the learned potential PET-MAD, 6 runs (117 to 209 atoms): 792 to 1,770 s each on 16 vCPUs (AMD EPYC, Intel Xeon).", "r²SCAN relaxation in our DFT code, 3 runs (117 to 209 atoms): 185 to 455 s each on 16 vCPUs (AMD EPYC, Intel Xeon).", "r²SCAN single point in our DFT code (117 atoms): 388 s on 16 vCPUs (Intel Xeon).", "r²SCAN single point in our DFT code, 2 runs (162 to 209 atoms): 189 to 233 s each on 16 vCPUs (AMD EPYC)."]}